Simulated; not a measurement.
{"formula": "SrMg2ZnF8", "space_group": "Cmmm", "property": "spin–orbit splittings at the band edges", "method": {"name": "r²SCAN with spin–orbit coupling", "program": "dft", "known_error": "In our tests on 11 semiconductors with no atom heavier than tellurium, r²SCAN's split-off energies were typically 5% under the measured ones (in Carrier and Wei, arXiv:cond-mat/0403409), while its gaps are usually too narrow, and its spin splittings have had only one test against measurement (Sakano et al., arXiv:1205.3005)."}, "notes": ["The bands, and so the gap, were made self-consistent with spin–orbit coupling, with no atom moved.", "The crystal has an inversion, which with time reversal keeps every level twofold, so no band's spins are split.", "Coordinates of k are in the reciprocal axes of the conventional cell.", "The remaining notes are on the crystal's structure and ground state.", "The gap of a halide in r²SCAN is typically 25 to 35% too narrow, by our tests."], "structure": {"cell": {"a": 6.798, "b": 7.033, "c": 6.505}, "sites": [["Sr", "2a", 0, 0, 0], ["Mg", "4l", 0, 0.5, 0.2646], ["Zn", "2d", 0, 0, 0.5], ["F", "4i", 0, 0.3326, 0], ["F", "4j", 0, 0.3049, 0.5], ["F", "8o", 0.2128, 0, 0.2849]], "relaxed_in": "r²SCAN", "starting_structure": "a calculated one from the Alexandria database"}, "values": {"r²SCAN_gap_without_the_coupling_eV": 6.28, "r²SCAN_gap_with_the_coupling_eV": 6.28, "valence_top_at": "zone-boundary point k = (0, 0, 0.5)", "conduction_bottom_at": "Γ", "valence_spin_splitting_meV": 0, "valence_spin_splitting_coefficient_α_eV_Å": 0, "conduction_spin_splitting_meV": 0, "conduction_spin_splitting_coefficient_α_eV_Å": 0}, "ground_state": {"method": "r²SCAN", "program": "dft", "energy_above_hull_meV_per_atom": 92, "magnetic_order": "none"}, "notes_on_the_results": {"notes": ["Without the coupling, neither edge is a threefold level that lies clear of the other bands, so no split-off energy is given."]}, "run_times": {"this_property": ["r²SCAN+SOC single point with band energies (12 atoms, 72 k-points, with a search for the band edges over many further k-points): 12 s on 16 vCPUs (AMD EPYC)."]}}